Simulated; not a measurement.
{"kind": "a ferroelectric domain wall in a random alloy", "material": "Al₀.₇₅₀Ga₀.₂₅₀N", "phase": "wurtzite (P6₃mc), whose non-polar parent has flat hexagonal layers. That phase is assumed, and needn't be the stable one, nor switch in practice", "condition": "on its own relaxed lattice", "wall": "180° wall on (11-20), the armchair inversion boundary", "method": "Plane-wave PAW DFT at 0 K, with no applied field and no zero-point energy, in the DFT code, whose builds are named with the runs below. The main method is r²SCAN+rVV10, on whose forces the structures were relaxed. The periodic cell has 240 sites and two walls, and is 23 Å long. It holds one random arrangement (number 1), with the guests spread evenly over the planes, and its lattice is the single domain's, relaxed in the host's shape. The wall's energy is the mean of four walls, from two cells in which the domains have changed places, so that the alloy's local preference for either domain cancels. One wall was then put at four places, 1.6 Å apart, which climbing elastic bands join, with the wall held flat, so that all the rows of atoms in one plane reverse together. A wall that moves row by row meets lower barriers. The learned potential PET-MAD proposed starts and steps. It relaxed 6 shaken copies of each single domain, 11 of each place of the wall and several starting paths for each band, and DFT tried the lowest. A copy of a single domain in which a row had reversed wasn't counted, though in a rich alloy one can be lower. The values in r²SCAN, PBEsol, LDA and HSE06 are single points on the main method's structures, stretched as each one's lattice of the pure host is, which tend to agree better than separate relaxations would. In a rich alloy the pure host's stretch leaves the other methods under stress. The DFT code's energies are on a shifted 2×2×1 k-mesh, at a cutoff of 540 eV (510 in HSE06). Its search for lower electronic states was on for each of those points, which were closed shells, without spin.", "numerical_checks": "One arrangement in a small cell is only a sample. Along one series of AlScN the wall's energy strayed from a smooth trend by up to about 20%. Barriers hold only for the cell that is named, since in AlN eight lone defects' effects on one changed by 100% of their mean size, on average, in a cell of twice the area.", "series": ["The 180° wall on (11-20), the armchair inversion boundary, in AlN alloyed with Ga, in arrangement 1, changing the share of its Al that is replaced", "The 180° wall on (11-20), the armchair inversion boundary, in AlN with about 25% of its Al replaced, in arrangement 1, changing the guests"], "lab_check": "No measured barrier or binding energy was found, nor any directly measured wall energy, so those are unchecked. The main method met five of six marks on walls' structure and gap, which were set beforehand. At GaN's (10-10) wall one domain's Ga layers lie 7.5 pm along c from the other's N layers, against a measured 8 ± 1 (7% less), and the wall expands by 4.7 pm, against 0 ± 4, which is the miss (1.7% of the planes' spacing; Labat et al., doi:10.1021/acsnano.5b03857). That plane is lower than (11-20), as is seen. The gap there is unchanged within 0.4%, where luminescence suggests a fall of 0.55% (arXiv:1607.04036). That met its mark only barely, so small changes of a gap shouldn't be trusted. In GaN with 31% Sc, the steps between facing columns are 2% larger for the metals, and 15% smaller for N, than those imaged in a film that its authors modelled at that share (arXiv:2312.08645).", "wall_energy_mJ_per_m2": {"r²SCAN+rVV10": 328, "r²SCAN": 312, "PBEsol": 317, "LDA": 336, "HSE06": 313}, "mean_barrier_of_the_three_steps_in_both_directions_mJ_per_m2": {"r²SCAN+rVV10": 310, "r²SCAN": 310, "PBEsol": 284, "LDA": 300, "HSE06": 308}, "agreement": "The methods agree on the sign of the wall's energy, and span 7% of the largest value. The methods agree on the sign of the mean barrier to one step of the wall, and span 8% of the largest value.", "frame": "The wall lies in the xy plane, with the domain A above it and B below, and a step moves it upwards, so that B grows. From the non-polar parent, A's cations are shifted against its anions towards +x, and B's towards −x, and at a 90° wall both towards +z as well. A row is a line of atoms along x.", "steps": [{"band": 1, "cations_in_the_rows_that_reverse": {"Al": 6, "Ga": 2}, "barrier_upwards_and_downwards_eV": {"r²SCAN+rVV10": [2.101, 2.105], "r²SCAN": [2.106, 2.11], "PBEsol": [1.937, 1.942], "LDA": [2.014, 2.02], "HSE06": [2.089, 2.092]}}, {"band": 2, "cations_in_the_rows_that_reverse": {"Al": 6, "Ga": 2}, "barrier_upwards_and_downwards_eV": {"r²SCAN+rVV10": [2.101, 2.068], "r²SCAN": [2.105, 2.071], "PBEsol": [1.938, 1.905], "LDA": [2.012, 1.98], "HSE06": [2.086, 2.048]}}, {"band": 3, "cations_in_the_rows_that_reverse": {"Al": 6, "Ga": 2}, "barrier_upwards_and_downwards_eV": {"r²SCAN+rVV10": [2.114, 2.125], "r²SCAN": [2.118, 2.13], "PBEsol": [1.95, 1.957], "LDA": [2.025, 2.031], "HSE06": [2.098, 2.115]}}], "in_r²SCAN+rVV10": {"lattice_Å": {"a": 3.121, "c": 5.03}, "shift_between_the_domains_as_a_share_of_the_pure_host's": 1.027, "wall's_area_in_the_cell_Å2": 108.8, "pure_host's_wall_energy_mJ_per_m2": 299, "bonds_and_charges": {"about": "An ion's neighbours are the counter-ions within 1.27 times the mean of its three shortest bonds.", "in_a_single_domain": {"Al": {"ions_by_number_of_neighbours": {"4": 90}, "shortest_mean_longest_bond_Å": [1.872, 1.891, 1.91], "least_and_most_Bader_charge": [2.5, 2.5]}, "N": {"least_and_most_Bader_charge": [-2.5, -1.88]}, "Ga": {"ions_by_number_of_neighbours": {"4": 30}, "shortest_mean_longest_bond_Å": [1.925, 1.94, 1.962], "least_and_most_Bader_charge": [1.65, 1.67]}}, "within_2.9_Å_of_the_walls": {"Al": {"ions_by_number_of_neighbours": {"4": 48}, "shortest_mean_longest_bond_Å": [1.844, 1.884, 1.927], "least_and_most_Bader_charge": [2.5, 2.5]}, "N": {"least_and_most_Bader_charge": [-2.5, -1.88]}, "Ga": {"ions_by_number_of_neighbours": {"4": 16}, "shortest_mean_longest_bond_Å": [1.89, 1.934, 1.997], "least_and_most_Bader_charge": [1.66, 1.68]}}}}, "gap_on_the_k-mesh,_which_misses_Γ,_in_a_single_domain_and_with_the_walls_eV": {"r²SCAN+rVV10": [4.8, 4.72], "HSE06": [5.63, 5.54]}, "structure_in_r²SCAN+rVV10": {"about": "The atoms within 2.9 Å of the plane where the domains were joined, in Å.", "cell": [[10.061, 0.0, 0.0], [0.0, 10.81, 0.0], [-0.002, 2.704, 23.487]], "atoms": ["Al -0.278 4.418 -2.357", "Al 2.206 6.205 -2.340", "N 0.318 6.213 -2.356", "N 2.789 4.411 -2.357", "Al -0.278 9.830 -2.350", "Al 2.218 0.824 -2.356", "N 0.327 0.810 -2.371", "N 2.802 9.852 -2.325", "Ga 4.740 4.418 -2.362", "Al 7.282 6.207 -2.352", "N 5.395 6.235 -2.319", "N 7.888 4.421 -2.371", "Ga 4.742 9.829 -2.363", "Al 7.291 0.823 -2.375", "N 5.403 0.830 -2.402", "N 7.892 9.849 -2.391", "Al -0.245 1.739 -0.835", "Al 2.221 3.497 -0.814", "N 0.309 3.517 -0.818", "N 2.773 1.725 -0.811", "Al -0.253 7.138 -0.820", "Al 2.239 8.890 -0.820", "N 0.318 8.910 -0.827", "N 2.810 7.118 -0.823", "Ga 4.766 1.727 -0.829", "Al 7.313 3.506 -0.829", "N 5.408 3.505 -0.818", "N 7.905 1.748 -0.870", "Al 4.728 7.136 -0.823", "Ga 7.281 8.884 -0.843", "N 5.298 8.889 -0.787", "N 7.899 7.083 -0.822", "Al 0.437 9.841 0.812", "Al 2.899 0.785 0.827", "N -0.103 0.809 0.806", "N 2.347 9.815 0.819", "Al 0.411 4.438 0.829", "Al 2.915 6.194 0.827", "N -0.151 6.212 0.827", "N 2.332 4.427 0.825", "Al 5.420 9.823 0.837", "Ga 7.967 0.808 0.823", "N 4.806 0.756 0.839", "N 7.320 9.842 0.831", "Ga 5.452 4.455 0.854", "Al 7.993 6.187 0.825", "N 4.825 6.249 0.824", "N 7.448 4.415 0.822", "Al 0.455 7.113 2.351", "Al 2.953 8.912 2.347", "N -0.149 8.893 2.318", "N 2.344 7.123 2.361", "Al 0.436 1.723 2.355", "Al 2.918 3.512 2.357", "N -0.167 3.515 2.366", "N 2.331 1.718 2.362", "Al 5.439 7.122 2.355", "Ga 7.975 8.911 2.366", "N 4.849 8.913 2.377", "N 7.327 7.089 2.324", "Ga 5.452 1.711 2.372", "Al 7.998 3.518 2.367", "N 4.804 3.527 2.403", "N 7.395 1.742 2.400"]}, "run_times": ["r²SCAN+rVV10 relaxation of the unit cell, with starts or steps proposed by the learned potential PET-MAD, and its Berry phases (4 atoms): 26 s on 8 vCPUs (AMD EPYC).", "r²SCAN+rVV10 relaxations and elastic bands of a clean wall in the DFT code, with starts or steps proposed by the learned potential PET-MAD (60 atoms): 322 s on 8 vCPUs (AMD EPYC).", "r²SCAN+rVV10 single points, with a search for lower electronic states (60 atoms): 61 s on 8 vCPUs (AMD EPYC).", "r²SCAN+rVV10 relaxations of the alloy's two single domains, in the DFT code, with starts or steps proposed by the learned potential PET-MAD (240 atoms): 399 s on 16 vCPUs (AMD EPYC).", "r²SCAN+rVV10 relaxations of the alloy with the wall at one place, in the DFT code, with starts or steps proposed by the learned potential PET-MAD, 5 runs (240 atoms): 217 to 322 s each on 16 vCPUs (AMD EPYC).", "r²SCAN+rVV10 elastic bands of one step of the wall, in the DFT code, with starts or steps proposed by the learned potential PET-MAD, 3 runs (240 atoms): 1,240 to 1,343 s each on 16 vCPUs (AMD EPYC).", "r²SCAN+rVV10 single points, with a search for lower electronic states (240 atoms): 735 s on 16 vCPUs (AMD EPYC).", "r²SCAN relaxation of the unit cell, with starts or steps proposed by the learned potential PET-MAD, and its Berry phases (4 atoms): 22 s on 8 vCPUs (AMD EPYC).", "r²SCAN single points, with a search for lower electronic states (240 atoms): 562 s on 16 vCPUs (AMD EPYC).", "PBEsol relaxation of the unit cell, with starts or steps proposed by the learned potential PET-MAD, and its Berry phases (4 atoms): 20 s on 8 vCPUs (AMD EPYC).", "PBEsol single points, with a search for lower electronic states (240 atoms): 258 s on 16 vCPUs (AMD EPYC).", "LDA relaxation of the unit cell, with starts or steps proposed by the learned potential PET-MAD, and its Berry phases (4 atoms): 17 s on 8 vCPUs (AMD EPYC).", "LDA single points, with a search for lower electronic states (240 atoms): 326 s on 16 vCPUs (AMD EPYC).", "HSE06 relaxation of the unit cell, with starts or steps proposed by the learned potential PET-MAD (4 atoms): 19 s on 8 vCPUs (AMD EPYC).", "HSE06 single points, with a search for lower electronic states (240 atoms): 153 s on one H200."]}